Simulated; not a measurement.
{"formula": "Ag2SbF8", "space_group": "C2/m", "property": "phonon spectrum", "method": {"name": "harmonic phonons by finite displacements in r²SCAN+rVV10", "program": "Our DFT code for the forces and phonopy 4.13 for the interpolation, with our own scripts for the force constants and sums", "known_error": "In our tests of r²SCAN, 11 of 136 crystals with a measured structure had an imaginary mode, and in 7 crystals whose lowest mode was at 20i to 73i cm⁻¹, VASP's lay within 9 cm⁻¹ of it."}, "notes": ["The force constants are from frozen waves at 6 distinct wavevectors, on a superlattice that is at least 8 Å across. The softest waves were calculated again with more k-points.", "The electrons are smeared by 0.15 eV, which weakens any anomaly that comes from the Fermi surface.", "The zone's boundary is listed only where a wave doubles the cell.", "The k-points can move a metal's low modes far: in our tests a denser mesh raised one by half in one metal, and made a large imaginary one real in another.", "The spectrum is that of this magnetic state, and weak moments that the real metal lacks could hide an instability.", "The dispersion's lines are in the reciprocal axes of the conventional cell, and run from Γ up to the wave that doubles the primitive cell. A point with * is interpolated, which is least sure for the lowest branches, and can make a real mode imaginary. On a superlattice under 10 Å across, a low mode with * can be off by half or more, as one was in our test of HfVGe.", "A negative frequency is an imaginary one.", "Wavevectors q are in the reciprocal axes of the conventional cell.", "The values leave out spin–orbit coupling.", "The remaining notes are on the crystal's structure and ground state.", "Without a U, r²SCAN+rVV10 can turn an insulating oxide or halide with moments into a metal.", "r²SCAN+rVV10 can give a metal moments that are too large, or that the real one lacks, and can choose the wrong order."], "caution": "Some of these results are doubtful; see the notes after them.", "structure": {"cell": {"a": 9.523, "b": 7.662, "c": 4.438, "beta": 106}, "sites": [["Ag", "4i", 0.3622, 0, 0.6742], ["Sb", "2a", 0, 0, 0], ["F", "4i", 0.1228, 0, 0.7312], ["F", "4i", 0.3927, 0, 0.1966], ["F", "8j", 0.1213, 0.1766, 0.2379]], "relaxed_in": "r²SCAN+rVV10", "starting_structure": "a calculated one from the Alexandria database"}, "values": {"has_imaginary_modes": true, "most_imaginary_frequency_cm-1": -65, "most_imaginary_at": "q = (0, 0, 1/2)", "highest_frequency_cm-1": 663, "optical_frequencies_at_gamma_cm-1": [41, 43, 67, 93, 100, 102, 116, 141, 147, 148, 171, 187, 205, 225, 239, 246, 249, 262, 267, 291, 297, 322, 330, 351, 554, 555, 613, 621, 627, 653], "frequencies_at_zone_boundary_cm-1": {"q = (0, 0, 1/2)": [-65, 31, 48, 70, 71, 90, 95, 109, 110, 112, 119, 137, 138, 144, 161, 164, 164, 201, 210, 220, 243, 276, 283, 289, 290, 297, 327, 543, 559, 625, 627, 629, 657], "q = (1/2, 1/2, 1/2)": [-60, 50, 54, 75, 79, 85, 87, 105, 109, 113, 114, 134, 135, 139, 156, 157, 168, 199, 217, 239, 246, 267, 282, 288, 290, 294, 330, 545, 569, 620, 626, 629, 655], "q = (1, 0, 1/2)": [-59, 19, 45, 70, 72, 91, 97, 108, 110, 112, 119, 134, 134, 147, 157, 161, 163, 200, 222, 227, 241, 271, 287, 288, 294, 297, 324, 553, 573, 617, 621, 627, 656], "q = (1, 0, 0)": [9, 20, 28, 34, 37, 68, 99, 103, 108, 122, 143, 143, 151, 172, 189, 210, 225, 245, 250, 254, 257, 273, 285, 304, 323, 331, 348, 541, 561, 617, 624, 634, 663], "q = (1/2, 1/2, 0)": [27, 32, 61, 64, 67, 68, 76, 80, 81, 124, 130, 141, 162, 172, 184, 203, 223, 246, 247, 257, 263, 268, 286, 307, 319, 334, 347, 548, 559, 615, 626, 628, 659]}, "dispersion_cm-1": {"(ζ, 0, 0)": {"ζ = 0": [0, 0, 0, 41, 43, 67, 93, 101, 102, 116, 141, 147, 148, 171, 187, 205, 225, 239, 246, 249, 262, 267, 291, 297, 322, 330, 351, 554, 555, 613, 621, 627, 653], "ζ = 1/2*": [17, 23, 35, 37, 63, 69, 71, 96, 105, 127, 132, 139, 154, 173, 188, 201, 225, 240, 246, 256, 266, 271, 285, 306, 319, 333, 347, 547, 558, 615, 626, 628, 659], "ζ = 1": [9, 20, 28, 34, 37, 68, 99, 103, 108, 122, 143, 143, 151, 172, 189, 210, 225, 245, 250, 254, 257, 273, 285, 304, 323, 331, 348, 541, 561, 617, 624, 634, 663]}, "(0, ζ, 0)": {"ζ = 0": [0, 0, 0, 41, 43, 67, 93, 101, 102, 116, 141, 147, 148, 171, 187, 205, 225, 239, 246, 249, 262, 267, 291, 297, 322, 330, 351, 554, 555, 613, 621, 627, 653], "ζ = 1/2*": [-19, 21, 33, 64, 67, 75, 77, 78, 106, 117, 141, 147, 160, 168, 187, 209, 223, 244, 247, 251, 258, 268, 289, 302, 323, 331, 350, 547, 559, 617, 623, 631, 657], "ζ = 1": [9, 20, 28, 34, 37, 68, 99, 103, 108, 122, 143, 143, 151, 172, 189, 210, 225, 245, 250, 254, 257, 273, 285, 304, 323, 331, 348, 541, 561, 617, 624, 634, 663]}, "(0, 0, ζ)": {"ζ = 0": [0, 0, 0, 41, 43, 67, 93, 101, 102, 116, 141, 147, 148, 171, 187, 205, 225, 239, 246, 249, 262, 267, 291, 297, 322, 330, 351, 554, 555, 613, 621, 627, 653], "ζ = 1/4*": [-25, 18, 45, 54, 66, 77, 96, 99, 101, 119, 126, 133, 147, 153, 185, 201, 209, 219, 245, 255, 265, 275, 277, 278, 288, 303, 333, 548, 557, 616, 624, 632, 653], "ζ = 1/2": [-65, 31, 48, 70, 71, 90, 95, 109, 110, 112, 119, 137, 138, 144, 161, 164, 164, 201, 210, 220, 243, 276, 283, 289, 290, 297, 327, 543, 559, 625, 627, 629, 657]}}, "density_of_states": {"bin_width_cm-1": 40, "percent_of_modes": [4, 11, 12, 12, 6, 8, 11, 10, 4, 0, 0, 0, 0, 4, 2, 9, 3], "percent_imaginary": 2.4}, "mean_frequency_cm-1": null, "zero_point_energy_meV_per_atom": null, "vibrational_entropy_J_per_K_mol_atoms": null, "isochoric_heat_capacity_J_per_K_mol_atoms": null}, "ground_state": {"method": "r²SCAN+rVV10", "program": "our DFT code", "energy_above_hull_meV_per_atom": 43, "magnetic_order": "ferromagnetic", "kind_of_order_is_decided_in_this_method": false}, "notes_on_the_results": {"notes": ["There are imaginary modes at 3 of the 6 wavevectors that were calculated. The lowest calculated mode is 65i cm⁻¹ at q = (0, 0, 1/2). It has 100% of its kinetic energy on F. F moves furthest. So in r²SCAN the crystal would distort at 0 K, but that functional can invent such a mode in a magnetic metal. In our test it gave a stable ferromagnet (hcp Co) a mode of about 250i cm⁻¹ in two codes, where PBEsol has a real one at 266 cm⁻¹.", "The sums over the modes don't count as values, since they need every mode to be real. With every imaginary mode, which is 2.4% of all, taken as a real one of the same size, the sums over the zone give a mean frequency of 250 cm⁻¹, a zero-point energy of 46.5 meV per atom, and at 298 K an entropy of 30.5 and a heat capacity of 21.3 J/(K·mol of atoms). The lowest gap in the spectrum runs from 351 to 541 cm⁻¹.", "It's calculated as a metal, without LO–TO splitting, so if the real crystal has a gap, the top of each band of modes may be too low.", "The forces are those of its calculated ferromagnetic order at 0 K.", "The remaining notes are on the crystal's structure and ground state.", "The magnetic order is undecided, since the lowest states are too close to rank with confidence.", "The ground state's Fermi level lies about 0.5 eV below a gap of about 1.5 eV, with 1 hole between them for every 11 atoms."]}, "run_times": {"this_property": ["Our DFT code, r²SCAN+rVV10 single point, 122 runs (spin-polarised): from 20 s (11 atoms, 480 k-points) to 3.0 min (22 atoms, 560 k-points) on 16 vCPUs, summing to 3.0 h.", "phonopy, phonon spectrum and thermal properties from given force constants (11 atoms): 2 s on 4 vCPUs (AMD EPYC).", "phonopy, phonon density of states from given force constants (11 atoms): 2 s on 4 vCPUs (AMD EPYC).", "phonopy, phonon dispersion from given force constants (11 atoms): 2 s on 4 vCPUs (AMD EPYC).", "Together these used 48 vCPU-hours."]}}